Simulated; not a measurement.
{"formula": "RbTl2WCl8", "space_group": "P2/m", "property": "refractive index and optical absorption", "method": {"name": "r²SCAN+U+rVV10 by independent particles, moved to HSE06's gap, without excitons, local fields, phonons or spin–orbit coupling", "program": "dft", "known_error": "We have no test on magnets, and in our tests on 54 other crystals with direct gaps over 1.2 eV, it missed the refractive index measured below the gap by 3% on average."}, "notes": ["In a magnet one shift for all transitions is crude, and those within an ion's own shell, which colour many such crystals, are missing. With Tl, spin–orbit coupling could lower the edge by anything from almost nothing to about 1.2 eV, and no value from this spectrum is corrected for that. If p, d or f levels of Tl and W form a band edge, spin–orbit coupling mixes them, which can brighten a weak or forbidden transition, though not one that parity forbids, and can shrink the spread between polarisations.", "Spin–orbit coupling, which is left out, may change the gap and this spectrum.", "The onsets share the error of HSE06's gap. In our one test on a magnet of a 4d or 5d metal HSE06's gap was about 2 eV wider than the measured one, and in 44 magnetic insulators of 3d metals it missed by 0.7 eV on average.", "The remaining notes are on the crystal's structure and ground state.", "The magnetic orders were compared without spin–orbit coupling, which is strong on W, and can change which is lowest.", "r²SCAN+U+rVV10 can choose the wrong magnetic order, or give one to a crystal that really has none."], "caution": "Some of these results are doubtful; see the notes after them.", "values": {"refractive_index_at_long_wavelengths": 2.24, "electronic_permittivity": 5.03, "refractive_index_at_589_nm": 1.9, "refractive_index_at_589_nm_by_polarisation": {"at 47° from c": 1.76, "along b": 1.92, "at 26° from a": 2.07}, "birefringence_at_long_wavelengths": 0.479, "birefringence_at_589_nm": 0.304, "abbe_number": null, "onset_of_direct_absorption_at_1_per_μm_eV": 1.33, "onset_above_band_gap_eV": 0.04, "onset_of_direct_absorption_at_10_per_μm_eV": 1.52, "direct_absorption_at_589_nm_per_μm": 8.3, "efficiency_of_an_ideal_solar_cell_0.5_μm_thick_by_direct_absorption_percent": 32.1}, "structure": {"cell": {"a": 5.738, "b": 9.388, "c": 7.166, "beta": 110.45}, "sites": [["Rb", "1a", 0, 0, 0], ["Tl", "2l", 0.5, 0.2319, 0.5], ["W", "1b", 0, 0.5, 0], ["Cl", "2m", 0.3963, 0, 0.7224], ["Cl", "2n", 0.414, 0.5, 0.192], ["Cl", "4o", 0.0633, 0.3191, 0.7904]], "relaxed_in": "r²SCAN+U+rVV10 (U = 3 eV on W)", "starting_structure": "a calculated one from the Alexandria database"}, "ground_state": {"method": "r²SCAN+U+rVV10", "program": "dft", "energy_above_hull_meV_per_atom": 103, "magnetic_order": "antiferromagnetic"}, "notes_on_the_results": {"notes": ["Every transition is moved up by 0.48 eV, which makes the least direct gap 1.32 eV, as in HSE06. The band gap in HSE06 is 1.29 eV, and without phonons nothing is absorbed between the two.", "The transition across r²SCAN+U+rVV10's least direct gap is weak: its Kane energy 2|p|²/m is 0.29 eV, as a mean over polarisations. The first transition at that point whose mean Kane energy is 1 eV or more lies 2.82 eV higher.", "Some polarisation reaches 1 per μm at 1.32 eV, and at 1.94 eV all of them do, a spread of 0.62 eV. The first polarisation lies at 46° from c and the last at 25° from a, 90° apart.", "Up to 8 eV, the mean ε₂, smoothed by 0.1 eV, has 5 peaks, of which the lowest in energy and the most prominent are 5.0 at 1.7 eV, 2.3 at 2.5 eV, 1.6 at 3.8 eV and 4.8 at 6.9 eV.", "Light of 589 nm lies above the direct gap, so the index there is the real part of a complex one, which we haven't tested and which can change fast with the wavelength. The mean index rises by 0.1269 from 656 to 486 nm, for an Abbe number of 7.2, which doesn't count, since the crystal absorbs at or near those wavelengths.", "Sunlight (AM1.5G) offers 36.0 mA/cm² above the band gap of 1.29 eV, of which a film 500 nm thick on a mirror, with no reflection at its front, absorbs 35.0. With only the radiative loss of a perfect absorber with that gap, a film's efficiency would be 32.1%.", "The remaining notes are on the crystal's structure and ground state.", "The gap in r²SCAN+U+rVV10 may be too narrow, but a U on Mo or W can also open a gap in a crystal that is really a metal."]}, "run_times": {"this_property": ["HSE06 single point with band energies, 2 runs (24 atoms, 18 k-points, bands at 7 k-points, spin-polarised): 96 s to 2.1 min each on 32 vCPUs (Intel Xeon).", "PBEsol+U single point, 2 runs (24 atoms, 4 k-points, spin-polarised): 11 to 14 s each on 4 vCPUs (Intel Xeon).", "PBEsol+U search for the lowest filling of the orbitals (24 atoms, 4 k-points, spin-polarised, light settings): 1.9 min on 4 vCPUs (Intel Xeon).", "r²SCAN+U+rVV10 single point with independent-particle optics (24 atoms, 60 k-points, 30-point k-mesh for the optics, 242 bands, k·p interpolation between the k-points, spin-polarised): 2.8 min on 16 vCPUs (Intel Xeon).", "r²SCAN+U+rVV10 single point with independent-particle optics (24 atoms, 60 k-points, 1 k-point for the optics, 48 empty bands, spin-polarised): 3.8 min on 16 vCPUs (Intel Xeon).", "Together these used 3.9 vCPU-hours."]}}